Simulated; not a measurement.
{"formula": "LiCrP2Se6", "space_group": "C2", "property": "orbital make-up of the electronic states", "method": {"name": "r²SCAN+rVV10, with Löwdin's projections of the states", "program": "our DFT code", "known_error": "In our tests on 61 crystals, our DFT code and VASP agreed within 0.05 eV on a centre and 1 point on a share nine times in ten, but another choice of orbitals often changes a share by 10 to 60% of itself, and typically moves a centre by 0.1 eV, or by 0.3 for an early metal's d and 0.7 for a metal's p."}, "notes": ["Our DFT code projects the states on free atoms' orbitals, made orthogonal by Löwdin's method, and our own script averages over energy, so counts and shares are approximate.", "A shell's centre is the mean energy of the middle 80% of its filled states, over all its element's atoms, and its marks are the means around their 10% and 90% points. Its count includes its share of the bonds, so a formally empty shell has one too.", "Energies are from the valence-band top, and states are counted down to −17 eV. A shell may have gaps between its marks, so its centre is a mean and needn't be a level. Weight in a distant band can pull a mark far out, and the centre too.", "The shares of the highest filled and the lowest empty state are means over any states that are degenerate with them. Those within 0.3 eV can differ, since a flatter band nearby can outweigh that state.", "The rest of the states lies in shells that aren't named, such as most elements' outer s, or in no orbital, as between the atoms. Most metals' empty p shells aren't projected on, so their neighbours' counts and shares take in part of that weight.", "These states are calculated without spin–orbit coupling, which would split Se 4p.", "The remaining notes are on the crystal's structure and ground state.", "Without a U, the gap in r²SCAN+rVV10 of a compound with moments on an open d shell can be several times too narrow.", "r²SCAN+rVV10 can choose the wrong magnetic order, or give one to a crystal that really has none."], "caution": "The crystal's structure or ground state is in some doubt; see the notes after the results.", "structure": {"cell": {"a": 6.25, "b": 10.829, "c": 7.012, "beta": 106.65}, "sites": [["Li", "2a", 0, 0, 0], ["Cr", "2a", 0, 0.6658, 0], ["P", "4c", 0.0526, 0.3328, 0.1627], ["Se", "4c", 0.2306, 0.5087, 0.2487], ["Se", "4c", 0.2325, 0.669, 0.7534], ["Se", "4c", 0.2395, 0.8204, 0.2468]], "relaxed_in": "r²SCAN+rVV10", "starting_structure": "a calculated one, made by putting other elements into a structure from the Materials Project or the Crystallography Open Database and relaxing it with the learned potential PET-OMat"}, "values": {"filled_shells": {"Cr 3d": {"electrons_per_atom": 4.7, "centre_eV": -1.94, "lower_mark_eV": -4.2, "upper_mark_eV": -0.7}, "P 3p": {"electrons_per_atom": 3.0, "centre_eV": null, "lower_mark_eV": null, "upper_mark_eV": -2.5}, "Se 4p": {"electrons_per_atom": 4.5, "centre_eV": -2.5, "lower_mark_eV": -5.9, "upper_mark_eV": -0.6}}, "shares_within_0.3_eV_of_the_valence_band_top_percent": {"Se 4p": 76, "Cr 3d": 18, "P 3p": 3, "the rest": 3}, "shares_within_0.3_eV_of_the_conduction_band_bottom_percent": {"Cr 3d": 44, "Se 4p": 38, "P 3p": 9, "the rest": 9}, "shares_of_the_highest_filled_state_percent": {"Se 4p": 74, "Cr 3d": 20, "P 3p": 4, "the rest": 2}, "shares_of_the_lowest_empty_state_percent": {"Cr 3d": 46, "Se 4p": 37, "P 3p": 9, "the rest": 8}, "other_spins_edge_below_the_valence_band_top_eV": 0.34, "other_spins_edge_above_the_conduction_band_bottom_eV": 0.27, "top_and_bottom_have_opposite_spins": false}, "ground_state": {"method": "r²SCAN+rVV10", "program": "our DFT code", "energy_above_hull_meV_per_atom": 0, "magnetic_order": "ferromagnetic", "kind_of_order_is_decided_in_this_method": false}, "notes_on_the_results": {"notes": ["Part of P 3p lies far down, among the s bands, which pull its lower mark down to −13.2 eV, and can pull its centre too, which comes out at −6.55 eV, so neither is given as a value.", "The remaining notes are on the crystal's structure and ground state.", "The magnetic order is undecided, since the lowest states are too close to rank with confidence.", "The gap depends on the order: in r²SCAN+rVV10 and on the same k-points, another state, with opposed spins and no net moment, has a gap that is 0.20 eV wider."]}, "run_times": {"this_property": ["Our DFT code, r²SCAN+rVV10 single point with density of states (10 atoms, 100 k-points, 1,089-point k-mesh for the density of states, spin-polarised): 2.7 min on 16 vCPUs (Intel Xeon)."]}}